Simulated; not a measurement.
{"title": "A matched pair for the selective deposition of Mo: MoCl₅, with SiMe₂(NMe₂)₂ as the inhibitor, on oxidised Mo and on SiO₂", "precursor": "MoCl₅ [molybdenum pentachloride]", "inhibitor": "SiMe₂(NMe₂)₂ [bis(dimethylamino)dimethylsilane]", "co-reactant": "H₂ [hydrogen]", "series": ["Selective deposition: MoCl₅ [molybdenum pentachloride], after SiMe₂(NMe₂)₂ [bis(dimethylamino)dimethylsilane], on two surfaces. The first is each member in turn, and the second is amorphous SiO₂ with 4.1 OH per nm²", "Selective deposition: MoCl₅ [molybdenum pentachloride], after each inhibitor, on two surfaces. The first is amorphous MoO₃ with 4.1 OH per nm² (a model of molybdenum's native oxide), and the second is amorphous SiO₂ with 4.1 OH per nm²"], "method": "Plane-wave PAW DFT, on periodic slabs. Learned potentials quenched any glass and proposed the poses and paths, and r²SCAN+rVV10 refined the lowest, so it gives the structures, bond lengths and charges. The other functionals' energies are single points on those structures, with hybrids only where the slab has a gap. A lower pose or path may exist, and only a few sorts of first reaction were searched. On a layer those were up to three sorts at what is left of the surface, and one attack on the inhibitor.", "known_errors": "Such calculations failed our test of whether they predict a measured selectivity. A kinetic rule, which we fixed beforehand, turned their energies into a call of growth on one surface, on the other, or with no selectivity. It was right for 22 of 50 published cases (44%), where always saying “no selectivity” is right for 25. Of the 25 selective cases it got 6 and had 3 backwards, and it called 9 of the other 25 selective. Where all the functionals agreed it was right for 19 of 38. On 24 further cases it got 11, as does that same guess. This tests the slabs, the energies and that rule together, and says nothing of any one energy's accuracy. The simpler comparisons of rates that are given here weren't tested themselves, and neither they nor the methods' agreement should be read as a forecast of whether or where a film grows. Each surface is one small, ideal patch, which is taken to stay as it is. A rate is that of the most reactive site that was found, however scarce, so a face with few such sites can seem as reactive as one with many. Steps, grain boundaries, dirt, later reactions, the precursor's decomposition in the gas and the growth of nuclei are left out, so a ratio of first steps' rates isn't a film's selectivity. This method's transition states missed our check against measurements: r²SCAN+rVV10 put 18 of 19, mostly of small molecules on silicon and metals, lower against the gas than experiments do, and was off by 0.38 eV on average (76% of their mean size, or 3.7 decades in a rate at 250 °C), and rev-vdW-DF2 by 0.30 eV (59%). A second check judged r²SCAN+rVV10's mean errors by pass marks that we fixed beforehand. Its measurements are mostly of small molecules, and its desorptions mostly of weakly bound ones, near 200 K. The 55 free-energy barriers to desorption from metals were 22% off, mostly too high, which passes, but is no better than guessing one value for all (rev-vdW-DF2 was 30% off, mostly too low, and misses). Without Au and Ag r²SCAN+rVV10's error is 32%, which would miss. The 31 on bare oxides and graphite were 18% off, which passes (rev-vdW-DF2 was 29% off, and misses). The 20 prefactors of desorption were 1.5 decades off, mostly too high, which only just passes, but is no better than guessing one value for all. The 16 free-energy barriers to a first reaction on metals were 26% off, mostly too low, which misses (rev-vdW-DF2 was 26% off, mostly too low, and misses). The 14 free-energy barriers to a layer's decomposition on metals were 51% off, mostly too high, which misses, and is no better than guessing one value for all (rev-vdW-DF2 was 50% off, and misses). The worst was four times too high, in a perfect layer that left its fragments no free site, and 3 more layers gave no value. The 10 chances that a precursor reacts at a collision were 4.2 decades off, too high in 8, which misses, and is no better than guessing one value for all (rev-vdW-DF2 was 4.0 decades off, too high in 8, and misses). About half of those references are our estimates from the dose that saturates a face, whereas the calculation is for its best site. The 12 chances that H₂ or CH₄ reacts at a collision with a metal were 1.6 decades off, too high in 12, which passes (rev-vdW-DF2 was 1.0 decades off, too high in 10, and passes). The 43 full layers' densities were 27% off, which misses. On metals the outcome was right for 42 of 43 molecules that react on heating, and 18 of 27 that leave whole, which misses. Another 5 of its slowest cases hadn't ended. No rate was checked for a precursor of Mo, Ru or Hf, on a native oxide, or for any precursor on a layer. The SiO₂ slab isn't in its lowest form. The values here count from the slab as it was prepared, unless they say otherwise.", "definitions": "Energies are electronic ones, in eV, with no zero-point term. A binding energy, a top and a reaction energy count from the surface and the molecule apart, and are negative where they lie lower. A reaction's top is its highest saddle, or what stands in for one, and its products may lie higher still. Its barrier is that top above the whole molecule's bound state, as it's given. No barrier was searched between that state and the gas or a path's start, so the desorption barrier is taken as the binding's size. A reaction's values are those of the site where its path was followed, and its product may lie lower at another. A table of the fastest reaction's rates takes each method's own fastest at each temperature. But on a layer each reaction's way in from the gas was followed too, and gives the top where it's the harder step. A layer's loss counts from the intact layer, with any co-reactant apart. It's that of one of the better-held molecules, so a weaker one may go sooner, and the last ones later. A method that has no value for it is given r²SCAN+rVV10's in the fates. Those and the uptakes are a freshly dosed layer's, before any co-reactant. A star marks what is bound to the surface, and ·H a molecule or ligand that has taken up a hydrogen.", "rates": {"about": "Rates are by transition-state theory, from each named method's energies on r²SCAN+rVV10's structures, with a value for each temperature. The spread is the range of the methods' logarithms. rev-vdW-DF2 and optB88-vdW are close kin, so their agreement shows little. Gases are ideal, with their translation, rigid rotation, symmetry number and spin. Calculated vibrations are r²SCAN+rVV10's harmonic ones, of the whole molecule and of the surface's light atoms that it engages. A small imaginary one counts as real, and any under 50 cm⁻¹ is raised to that. Vibrations from the clean face are r²SCAN+rVV10's harmonic ones for the same sort of state without the inhibitor, so they leave out any entropy that crowding takes. Estimated vibrations come from a rule of ours, which turns a gas's rigid motions into soft vibrations and is fitted to calculated ones, so their prefactors are only typical ones. On 919 calculated states, most of them outside that fit, it misses the free energy's thermal part by 12% on average (about 13-fold in a rate at 280 °C), and by far more with bulky ligands, so it's shifted to match a like calculated state where there is one. Every site is taken to cover 0.2 nm², to match the calculated one, to ignore its neighbours and to trap each molecule that strikes it while it's empty. Desorption follows from that by detailed balance. “At once” marks a constant over kT/h, about 10¹³ s⁻¹, where this theory fails and no spread is given. A reaction's rate is how fast an unreacted site is converted for good, if that were its only reaction. A product can fall back until its by-product leaves, or until a further step uses it up, which is assumed to take a second. Only the time that a site spends unreacted is counted, so a rate can exceed that step's. A reaction with no barrier, whose product lies below the bound molecule, is taken straight from the gas, with no wait as that molecule, so its rate is an upper limit. A layer's group that leaves as a molecule counts as lost only once it's in the gas. The rate includes the wait for a molecule, so it can't exceed the collisions, and methods that all reach that limit may still differ on the barrier. Tunnelling, other conformers and a weakly bound molecule's free gliding are left out, so the spread isn't the whole error. These are single steps on an ideal face, and not rates of growth.", "celsius": [250, 400, 550], "pressures_Pa": {"precursor": 10, "inhibitor": 100, "co-reactant": 100}}, "surfaces": {"oxidised Mo": {"is": "amorphous MoO₃ with 4.1 OH per nm² (a model of molybdenum's native oxide)", "note": "This is one patch of 1.5 nm² of one glass, whose sites differ from each other and from other patches'. It has a hollow about 5 Å deep. All of its Mo is Mo(VI), where a real native oxide has lower oxides and the metal beneath it, which can take or give electrons.", "slab's_band_edges_from_the_vacuum_eV": {"r²SCAN+rVV10": {"highest_filled": -8.36, "lowest_empty": -6.07}, "HSE06-D3(BJ)": {"highest_filled": -9.15, "lowest_empty": -5.84}}}, "SiO₂": {"is": "amorphous SiO₂ with 4.1 OH per nm²", "note": "This is one patch of 1.5 nm² of one glass, whose sites differ from each other and from other patches'. It has strained small rings, and hollows about 5 Å deep.", "slab's_band_edges_from_the_vacuum_eV": {"r²SCAN+rVV10": {"highest_filled": -8.15, "lowest_empty": -1.93}, "HSE06-D3(BJ)": {"highest_filled": -9.09, "lowest_empty": -1.75}}}}, "precursor_on_the_clean_surfaces": {"oxidised Mo": {"cell": "1.46 nm², 105 atoms before the gas, 1×1 k-points and 540 eV", "doubts": ["Some of these results are doubtful; see the notes after them."], "whole_molecule": {"held_by": "1 bond between its Mo and the face's O and 2 hydrogen bonds between its Cl and the face's H", "shortest_distances_Å": {"its Mo to the face's O": 2.08, "its Cl to the face's H": 2.13}, "its_most_stretched_bond": "Mo–Cl, by 7%", "bader_charge_of_the_bound_molecule_e": 0.04, "binding_energy_eV": {"r²SCAN+rVV10": -1.14, "rev-vdW-DF2": -1.0, "optB88-vdW": -1.2, "HSE06-D3(BJ)": -0.95, "spread": "0.25 eV (22%)"}, "vibrations": "calculated", "desorption": {"log10_prefactor_per_second_at_400_C": 17.2, "log10_rate_constant_per_second": {"r²SCAN+rVV10": [7.4, 9.6, 11.0], "rev-vdW-DF2": [8.7, 10.7, 11.8], "optB88-vdW": [6.8, 9.2, 10.6], "HSE06-D3(BJ)": [9.3, 11.1, 12.2], "spread": [2.5, 1.9, 1.6]}}}, "fastest_reaction_by_r²SCAN+rVV10_at_400_C": {"equation": "O–H* + MoCl₅ → O–MoCl₄* + HCl, with that O pulled off the face", "doubts": ["Some of these results are doubtful; see the notes after them."], "sort": "exchange of its Cl with the face's O–H", "lengths_at_its_top_Å": {"O–H, parting": 2.06, "H–Cl, forming": 1.31, "Mo–O, forming": 1.81}, "reaction_energy_with_the_by_product_in_the_gas_eV": {"r²SCAN+rVV10": -0.78, "rev-vdW-DF2": -0.79, "optB88-vdW": -0.9}, "vibrations": "calculated and estimated", "log10_prefactor_per_second_at_400_C": 13.0, "notes_on_the_results": {"doubts": ["A constrained structure stands in for its transition state, so its rate is rough."]}}, "other_reactions": [{"equation": "MoCl₅ → MoCl₄* + Cl*", "doubts": ["Some of these results are doubtful; see the notes after them."], "r²SCAN+rVV10": {"reaction_energy_eV": -1.24}, "notes_on_the_results": {"doubts": ["Its top is a constrained structure, and no saddle.", "At 400 °C its product mostly falls back.", "Its reaction energy is that of a lower form of the product, to which no way was calculated."]}}], "notes_on_the_results": {"doubts": ["D3's coefficients for Mo switch near these structures, by a step of about 0.18 eV for each such atom, so HSE06-D3(BJ)'s values are less sure."]}}, "SiO₂": {"cell": "1.45 nm², 101 atoms before the gas, 1×1 k-points and 540 eV", "whole_molecule": {"held_by": "1 bond between its Mo and the face's O and 1 hydrogen bond between its Cl and the face's H", "shortest_distances_Å": {"its Mo to the face's O": 2.28, "its Cl to the face's H": 2.11}, "bader_charge_of_the_bound_molecule_e": -0.04, "binding_energy_eV": {"r²SCAN+rVV10": -1.08, "rev-vdW-DF2": -0.9, "optB88-vdW": -1.18, "HSE06-D3(BJ)": -1.15, "spread": "0.28 eV (26%)"}, "vibrations": "calculated", "desorption": {"log10_prefactor_per_second_at_400_C": 17.6, "log10_rate_constant_per_second": {"r²SCAN+rVV10": [8.3, 10.4, 11.7], "rev-vdW-DF2": [10.0, 11.7, 12.8], "optB88-vdW": [7.4, 9.7, 11.1], "HSE06-D3(BJ)": [7.6, 9.9, 11.3], "spread": [2.6, 2.0]}}}, "fastest_reaction_by_r²SCAN+rVV10_at_400_C": {"equation": "O–H* + MoCl₅ → O–MoCl₄* + HCl", "doubts": ["Some of these results are doubtful; see the notes after them."], "sort": "exchange of its Cl with the face's O–H", "lengths_at_its_top_Å": {"O–H, parting": 1.83, "H–Cl, forming": 1.31, "Mo–O, forming": 1.96}, "reaction_energy_with_the_by_product_in_the_gas_eV": {"r²SCAN+rVV10": -0.2, "rev-vdW-DF2": -0.15, "optB88-vdW": -0.4, "HSE06-D3(BJ)": -0.35, "spread": "0.25 eV (125%)"}, "the_same_with_the_product_settled_to_a_lower_form_which_the_rates_do_not_use_eV": {"r²SCAN+rVV10": -0.67, "rev-vdW-DF2": -0.5, "optB88-vdW": -0.65, "HSE06-D3(BJ)": -0.72, "spread": "0.22 eV (33%)"}, "desorption_barrier_of_the_by_product_eV": {"r²SCAN+rVV10": 0.34, "rev-vdW-DF2": 0.31, "optB88-vdW": 0.4, "HSE06-D3(BJ)": 0.37, "spread": "0.09 eV (26%)"}, "vibrations": "calculated", "log10_prefactor_per_second_at_400_C": 13.3, "notes_on_the_results": {"doubts": ["Another proposed path, which might be lower, came to nothing in DFT."]}}, "other_reactions": [{"equation": "MoCl₅ → MoCl₄* + Cl*", "no_result": "DFT followed it, but its top, its product or its rate was unsound, so its values are left out. As calculated it wasn't clearly faster than those that are given, though it might be."}]}}, "inhibitor_on_the_clean_surfaces": {"oxidised Mo": {"cell": "1.46 nm², 105 atoms before the gas, 1×1 k-points and 540 eV", "doubts": ["Some of these results are doubtful; see the notes after them."], "whole_molecule": {"held_by": "its charge, as an ion, with no bond or hydrogen bond, going by distances", "shortest_distances_Å": {"its H to the face's O": 2.29}, "its_most_stretched_bond": "Si–N, by 3%", "bader_charge_of_the_bound_molecule_e": 0.96, "binding_energy_eV": {"r²SCAN+rVV10": -1.33, "rev-vdW-DF2": -1.08, "optB88-vdW": -1.41, "HSE06-D3(BJ)": -1.41, "spread": "0.33 eV (25%)"}, "vibrations": "calculated", "desorption": {"log10_prefactor_per_second_at_400_C": 17.3, "log10_rate_constant_per_second": {"r²SCAN+rVV10": [5.9, 8.5, 10.1], "rev-vdW-DF2": [8.3, 10.4, 11.6], "optB88-vdW": [5.1, 7.9, 9.6], "HSE06-D3(BJ)": [5.2, 7.9, 9.6], "spread": [3.2, 2.5, 2.0]}}}, "fastest_reaction_by_r²SCAN+rVV10_at_400_C": {"equation": "SiMe₂(NMe₂)₂ → SiC₆H₁₈N₂(H)*, with what it took from the face in brackets", "doubts": ["Some of these results are doubtful; see the notes after them."], "sort": "a reaction in which the face's O–H bond parts", "bader_charge_of_the_gas's_atoms_at_its_end_e": 0.42, "reaction_energy_eV": {"r²SCAN+rVV10": -1.71, "rev-vdW-DF2": -1.62, "optB88-vdW": -1.83, "HSE06-D3(BJ)": -1.71, "ωB97M-V": -1.52, "spread": "0.31 eV (18%)"}, "vibrations": "calculated", "notes_on_the_results": {"doubts": ["No barrier was found on the path to its product. By r²SCAN+rVV10 at 400 °C its product mostly falls back, so its rate rests on the assumed further step, and would be higher if that is quicker."]}}, "other_reactions": [{"equation": "O–H* + SiMe₂(NMe₂)₂ → O–SiMe₂(NMe₂)* + HNMe₂", "notes_on_the_results": {"doubts": ["No path was found."]}}, {"equation": "SiMe₂(NMe₂)₂ → SiMe₂(NMe₂)* + NMe₂*", "r²SCAN+rVV10": {"reaction_energy_eV": -1.52}}], "notes_on_the_results": {"doubts": ["In r²SCAN+rVV10 both the bound molecule and the face have gained spin, so an electron has probably moved between them, and the binding includes that.", "The bound molecule is an ion, with a Bader charge of +1.0 e and no bond to the face.", "D3's coefficients for Mo switch near these structures, by a step of about 0.17 eV for each such atom, so HSE06-D3(BJ)'s values are less sure."]}}, "SiO₂": {"cell": "1.45 nm², 101 atoms before the gas, 1×1 k-points and 540 eV", "whole_molecule": {"held_by": "2 hydrogen bonds between its N and the face's H", "shortest_distances_Å": {"its N to the face's H": 1.6}, "bader_charge_of_the_bound_molecule_e": 0.17, "binding_energy_eV": {"r²SCAN+rVV10": -1.3, "rev-vdW-DF2": -1.23, "optB88-vdW": -1.45, "HSE06-D3(BJ)": -1.28, "ωB97M-V": -1.21, "spread": "0.24 eV (18%)"}, "vibrations": "calculated", "desorption": {"log10_prefactor_per_second_at_400_C": 20.0, "log10_rate_constant_per_second": {"r²SCAN+rVV10": [8.5, 11.1, 12.7], "rev-vdW-DF2": [9.1, 11.5, 13.1], "optB88-vdW": [7.0, 9.9, 11.8], "HSE06-D3(BJ)": [8.6, 11.2, 12.8], "ωB97M-V": [9.3, 11.7, 13.2], "spread": [2.3, 1.8]}}}, "fastest_reaction_by_r²SCAN+rVV10_at_400_C": {"equation": "O–H* + SiMe₂(NMe₂)₂ → O–SiMe₂(NMe₂)* + HNMe₂", "sort": "exchange of its NMe₂ with the face's O–H", "lengths_at_its_top_Å": {"O–H, parting": 1.95, "H–N, forming": 1.02, "Si–O, forming": 2.2}, "desorption_barrier_of_the_by_product_eV": {"r²SCAN+rVV10": 0.41, "rev-vdW-DF2": 0.37, "optB88-vdW": 0.54, "HSE06-D3(BJ)": 0.41, "ωB97M-V": 0.45, "spread": "0.17 eV (41%)"}, "vibrations": "calculated", "log10_prefactor_per_second_at_400_C": 11.3}}}, "inhibitor_layers": {"oxidised Mo": {"form": "a layer of SiC₄H₁₂N from SiMe₂(NMe₂)₂, held by Si–O bonds, in place of some of the face's H (SiMe₂(NMe₂)₂ + H* → SiC₄H₁₂N* + C₂H₇N)", "doubts": ["Some of these results are doubtful; see the notes after them."], "molecules_in_the_cell": 3, "molecules_per_nm2": 2.0, "height_Å": 3.6, "bonds_to_the_face": {"Si–O": {"for_each_molecule": 1.0, "mean_Å": 1.69}}, "share_of_the_face_hidden_from_above": 0.78, "widest_opening_from_above_Å": 3.0, "widest_opening_with_one_missing_Å": 5.5, "face's_protons_left_in_the_cell": {"O–H": 3}, "energy_of_adding_the_first_eV": {"r²SCAN+rVV10": -1.38, "rev-vdW-DF2": -1.3, "optB88-vdW": -1.52, "HSE06-D3(BJ)": -1.3, "spread": "0.22 eV (16%)"}, "loss_by_heat": {"equation": "C₄H₁₂NOSi* + H* → C₄H₁₃NOSi", "doubts": ["Some of these results are doubtful; see the notes after them."], "reaction_energy_with_the_by_product_in_the_gas_eV": {"r²SCAN+rVV10": 2.06, "rev-vdW-DF2": 1.9, "optB88-vdW": 2.2, "HSE06-D3(BJ)": 2.02, "spread": "0.30 eV (15%)"}, "vibrations": "calculated", "log10_rate_per_molecule_per_second": {"r²SCAN+rVV10": [1.6, 3.8], "rev-vdW-DF2": [-1.2, 2.1, 4.1], "optB88-vdW": [-1.8, 1.9, 4.0], "HSE06-D3(BJ)": [-3.3, 0.4, 2.8]}, "notes_on_the_results": {"doubts": ["D3's coefficients for Mo switch near these structures, by a step of about 0.17 eV for each such atom, so HSE06-D3(BJ)'s values are less sure.", "The layer is crowded, in that its weakest molecule gains 0.3 eV less than a lone one in r²SCAN+rVV10. Any one molecule's loss can relieve that, so a fast loss may only thin the layer."]}}, "loss_by_H₂": {"equation": "C₄H₁₂NSi* + H₂ → C₄H₁₃NSi + H*", "doubts": ["An estimate of a top's vibrations is raised by 0.15 eV at 500 K, which is the median excess of the calculated ones in like losses.", "Some of these results are doubtful; see the notes after them."], "reaction_energy_with_the_by_product_in_the_gas_eV": {"r²SCAN+rVV10": 1.83, "rev-vdW-DF2": 1.71, "optB88-vdW": 2.0, "HSE06-D3(BJ)": 1.84, "spread": "0.29 eV (16%)"}, "vibrations": "calculated and estimated", "log10_rate_per_molecule_per_second": {"r²SCAN+rVV10": [-12.9, -9.2, -6.9], "rev-vdW-DF2": [-12.9, -9.3, -6.9], "optB88-vdW": [-13.1, -9.3, -7.0], "HSE06-D3(BJ)": [-14.0, -10.1, -7.6], "spread": [1.1, 0.9, 0.7]}, "notes_on_the_results": {"doubts": ["A constrained structure stands in for its transition state, so its rate is rough.", "D3's coefficients for Mo switch near these structures, by a step of about 0.17 eV for each such atom, so HSE06-D3(BJ)'s values are less sure.", "The layer is crowded, in that its weakest molecule gains 0.3 eV less than a lone one in r²SCAN+rVV10. Any one molecule's loss can relieve that, so a fast loss may only thin the layer."]}}, "notes_on_the_results": {"doubts": ["No path was found to this form, so the layer may not form.", "D3's coefficients for Mo switch near these structures, by a step of about 0.17 eV for each such atom, so HSE06-D3(BJ)'s values are less sure."]}}, "SiO₂": {"form": "a layer of SiC₄H₁₂N from SiMe₂(NMe₂)₂, held by Si–O bonds, in place of some of the face's H (SiMe₂(NMe₂)₂ + H* → SiC₄H₁₂N* + C₂H₇N)", "molecules_in_the_cell": 3, "molecules_per_nm2": 2.1, "height_Å": 3.8, "bonds_to_the_face": {"Si–O": {"for_each_molecule": 1.0, "mean_Å": 1.68}}, "share_of_the_face_hidden_from_above": 0.74, "widest_opening_from_above_Å": 4.0, "widest_opening_with_one_missing_Å": 6.1, "face's_protons_left_in_the_cell": {"O–H": 3}, "energy_of_adding_the_first_eV": {"r²SCAN+rVV10": -1.47, "optB88-vdW": -1.56, "HSE06-D3(BJ)": -1.49, "ωB97M-V": -1.41}, "loss_by_heat": {"equation": "C₄H₁₂NOSi* + H* → C₄H₁₃NOSi", "doubts": ["Some of these results are doubtful; see the notes after them."], "reaction_energy_with_the_by_product_in_the_gas_eV": {"r²SCAN+rVV10": 2.52, "rev-vdW-DF2": 2.26, "optB88-vdW": 2.59, "HSE06-D3(BJ)": 2.54, "ωB97M-V": 2.56, "spread": "0.33 eV (13%)"}, "vibrations": "calculated", "log10_rate_per_molecule_per_second": {"r²SCAN+rVV10": [-6.6, -2.2, 0.6], "rev-vdW-DF2": [-4.9, -0.9], "optB88-vdW": [-5.7, -1.5, 1.2], "HSE06-D3(BJ)": [-6.3, -2.0, 0.8], "ωB97M-V": [-6.3, -1.9, 0.8]}, "notes_on_the_results": {"doubts": ["Another proposed path, which might be lower, came to nothing in DFT.", "A path with a saddle 0.22 eV lower was passed over, for its poorer product or its other stages.", "The layer is crowded, in that its weakest molecule gains 0.5 eV less than a lone one in r²SCAN+rVV10. Any one molecule's loss can relieve that, so a fast loss may only thin the layer."]}}, "loss_by_H₂": {"equation": "C₄H₁₂NSi* + H₂ → C₄H₁₃NSi + H*", "doubts": ["Some of these results are doubtful; see the notes after them."], "reaction_energy_with_the_by_product_in_the_gas_eV": {"r²SCAN+rVV10": 1.38, "rev-vdW-DF2": 1.21, "optB88-vdW": 1.52, "HSE06-D3(BJ)": 1.34, "ωB97M-V": 1.49, "spread": "0.31 eV (22%)"}, "vibrations": "calculated", "log10_rate_per_molecule_per_second": {"r²SCAN+rVV10": [-21.8, -16.1, -12.6], "rev-vdW-DF2": [-20.7, -15.3, -11.9], "optB88-vdW": [-21.9, -16.3, -12.7], "HSE06-D3(BJ)": [-21.4, -15.9, -12.3], "ωB97M-V": [-23.6, -17.5, -13.7], "spread": [2.9, 2.2, 1.8]}, "notes_on_the_results": {"doubts": ["The layer is crowded, in that its weakest molecule gains 0.5 eV less than a lone one in r²SCAN+rVV10. Any one molecule's loss can relieve that, so a fast loss may only thin the layer."]}}}}, "precursor_on_a_full_layer": {"oxidised Mo": {"note": "These take the layer as given, though r²SCAN+rVV10 doesn't show it to stay at 250 or 400 or 550 °C.", "cell": "1.46 nm², with 156 atoms in the slab and its layer, 1×1 k-points and a cutoff of 540 eV", "doubts": ["Some of these results are doubtful; see the notes after them."], "whole_molecule": {"held_by": "bonding of its Mo to an inhibitor's N", "shortest_distances_Å": {"its Mo to an inhibitor's N": 2.44}, "height_of_its_Mo_above_the_undisturbed_layer's_highest_heavy_atom_Å": 1.2, "bader_charge_of_the_bound_molecule_e": -0.21, "binding_energy_eV": {"r²SCAN+rVV10": -0.86, "rev-vdW-DF2": -0.73, "optB88-vdW": -0.92, "HSE06-D3(BJ)": -0.85, "spread": "0.19 eV (22%)"}, "vibrations": "estimated", "desorption": {"log10_prefactor_per_second_at_400_C": 18.3, "log10_rate_constant_per_second": {"r²SCAN+rVV10": [10.8, 12.5, "at once"], "rev-vdW-DF2": [12.1, "at once", "at once"], "optB88-vdW": [10.2, 12.0, 13.2], "HSE06-D3(BJ)": [10.8, 12.5, "at once"], "spread": [1.9, null, null]}}}, "other_reactions": [{"equation": "MoCl₅ → MoCl₄* + Cl*", "doubts": ["Some of these results are doubtful; see the notes after them."], "r²SCAN+rVV10": {"reaction_energy_eV": -1.42}, "notes_on_the_results": {"doubts": ["At 400 °C its product mostly falls back.", "Its saddle wasn't followed down to the reactants and the products.", "Its product has a MoOCl₄ with no bond to the face or the layer. Whether that would stay wasn't calculated.", "The search drew one of the face's own O atoms 2.3 Å up in the products, and the energies include that. No barrier to that was calculated."]}}, {"equation": "O–[C₄H₁₂NSi]* + MoCl₅ → O–MoCl₄* + [C₄H₁₂NSi]Cl, where the inhibitor's group is in square brackets", "doubts": ["Some of these results are doubtful; see the notes after them."], "notes_on_the_results": {"doubts": ["Other bonds changed too, or an inhibitor was pushed up, and the energies include that."]}}], "notes_on_the_results": {"doubts": ["D3's coefficients for Mo switch near these structures, by a step of about 0.17 eV for each such atom, so HSE06-D3(BJ)'s values are less sure."]}}, "SiO₂": {"note": "These take the layer as given, though r²SCAN+rVV10 doesn't show it to stay at 550 °C.", "cell": "1.45 nm², with 152 atoms in the slab and its layer, 1×1 k-points and a cutoff of 540 eV", "not_searched": ["The clean face's reaction MoCl₅ → MoCl₄* + Cl* wasn't searched here."], "whole_molecule": {"held_by": "bonding of its Mo to an inhibitor's N", "shortest_distances_Å": {"its Mo to an inhibitor's N": 2.49}, "height_of_its_Mo_above_the_undisturbed_layer's_highest_heavy_atom_Å": 2.3, "bader_charge_of_the_bound_molecule_e": -0.22, "binding_energy_eV": {"r²SCAN+rVV10": -0.99, "rev-vdW-DF2": -0.85, "optB88-vdW": -1.03, "HSE06-D3(BJ)": -0.94, "spread": "0.18 eV (18%)"}, "vibrations": "estimated", "desorption": {"log10_prefactor_per_second_at_400_C": 18.2, "log10_rate_constant_per_second": {"r²SCAN+rVV10": [8.9, 11.0, 12.3], "rev-vdW-DF2": [10.3, 12.1, 13.2], "optB88-vdW": [8.5, 10.7, 12.1], "HSE06-D3(BJ)": [9.5, 11.5, 12.7], "spread": [1.8, 1.1]}}}, "fastest_reaction_by_r²SCAN+rVV10_at_400_C": {"equation": "O–H* + MoCl₅ → O–MoCl₄* + HCl", "sort": "exchange of its Cl with the face's O–H", "lengths_at_its_top_Å": {"O–H, parting": 1.29, "H–Cl, forming": 1.5, "Mo–O, forming": 1.99}, "desorption_barrier_of_the_by_product_eV": "The products lie under 0.1 eV higher apart than where the path ended, which may be a strained state.", "vibrations": "calculated and from the clean face and estimated", "log10_prefactor_per_second_at_400_C": 13.2}, "other_reactions": [{"equation": "O–[C₄H₁₂NSi]* + MoCl₅ → O–MoCl₄* + [C₄H₁₂NSi]Cl, where the inhibitor's group is in square brackets"}]}}, "precursor_on_a_layer_with_one_molecule_missing": {"oxidised Mo": {"note": "These take the layer as given, though r²SCAN+rVV10 doesn't show it to stay at 250 or 400 or 550 °C.", "cell": "1.46 nm², with 139 atoms in the slab and its layer, 1×1 k-points and a cutoff of 540 eV", "doubts": ["Some of these results are doubtful; see the notes after them."], "whole_molecule": {"held_by": "bonding of its Mo to the face's O, bonding of its Cl to the face's Mo and hydrogen bonding of its Cl to the face's H", "shortest_distances_Å": {"its Cl to the face's H": 2.22, "its Cl to the face's Mo": 2.59, "its Mo to the face's O": 1.89}, "height_of_its_Mo_above_the_undisturbed_layer's_highest_heavy_atom_Å": -0.4, "bader_charge_of_the_bound_molecule_e": -0.21, "binding_energy_eV": {"r²SCAN+rVV10": -1.45, "rev-vdW-DF2": -1.24, "optB88-vdW": -1.51, "HSE06-D3(BJ)": -1.44, "spread": "0.27 eV (19%)"}, "vibrations": "estimated", "desorption": {"log10_prefactor_per_second_at_400_C": 17.3, "log10_rate_constant_per_second": {"r²SCAN+rVV10": [4.0, 7.0, 8.8], "rev-vdW-DF2": [6.0, 8.5, 10.1], "optB88-vdW": [3.3, 6.4, 8.4], "HSE06-D3(BJ)": [4.1, 7.0, 8.9], "spread": [2.7, 2.1]}}}, "other_reactions": [{"equation": "MoCl₅ → MoCl₄* + Cl*", "doubts": ["Some of these results are doubtful; see the notes after them."], "r²SCAN+rVV10": {"reaction_energy_eV": -1.19}, "notes_on_the_results": {"doubts": ["At 400 °C its product mostly falls back.", "The search met a form of the layer that lies 0.37 eV below the one that it was given, and its energies count from that.", "The search drew one of the face's own O atoms 2.5 Å up in the products, and the energies include that. No barrier to that was calculated."]}}, {"equation": "O–[C₄H₁₂NSi]* + MoCl₅ → O–MoCl₄* + [C₄H₁₂NSi]Cl, where the inhibitor's group is in square brackets", "doubts": ["Some of these results are doubtful; see the notes after them."], "r²SCAN+rVV10": {"reaction_energy_with_the_by_product_in_the_gas_eV": 0.27}, "notes_on_the_results": {"doubts": ["Its saddle wasn't followed down to the reactants and the products.", "Other bonds changed too, or an inhibitor was pushed up, and the energies include that."]}}], "notes_on_the_results": {"doubts": ["The whole precursor also has a lower state between the inhibitors. The rates don't wait in it, and so may be too high where it's cool.", "D3's coefficients for Mo switch near these structures, by a step of about 0.17 eV for each such atom, so HSE06-D3(BJ)'s values are less sure."]}}, "SiO₂": {"note": "These take the layer as given, though r²SCAN+rVV10 doesn't show it to stay at 550 °C.", "cell": "1.45 nm², with 135 atoms in the slab and its layer, 1×1 k-points and a cutoff of 540 eV", "not_searched": ["The clean face's reaction MoCl₅ → MoCl₄* + Cl* wasn't searched here."], "whole_molecule": {"held_by": "bonding of its Mo to an inhibitor's N", "shortest_distances_Å": {"its Mo to an inhibitor's N": 2.46}, "height_of_its_Mo_above_the_undisturbed_layer's_highest_heavy_atom_Å": 1.6, "bader_charge_of_the_bound_molecule_e": -0.17, "binding_energy_eV": {"r²SCAN+rVV10": -0.81, "rev-vdW-DF2": -0.68, "optB88-vdW": -0.85, "HSE06-D3(BJ)": -0.83, "spread": "0.17 eV (21%)"}, "vibrations": "estimated", "desorption": {"log10_prefactor_per_second_at_400_C": 17.6, "log10_rate_constant_per_second": {"r²SCAN+rVV10": [10.1, 11.8, 12.8], "rev-vdW-DF2": [11.3, 12.8, "at once"], "optB88-vdW": [9.7, 11.5, 12.6], "HSE06-D3(BJ)": [9.9, 11.7, 12.7], "spread": [1.6, 1.3, null]}}}, "fastest_reaction_by_r²SCAN+rVV10_at_400_C": {"equation": "O–H* + MoCl₅ → O–MoCl₄* + HCl", "sort": "exchange of its Cl with the face's O–H", "lengths_at_its_top_Å": {"O–H, parting": 1.42, "H–Cl, forming": 1.41, "Mo–O, forming": 2.04}, "reaction_energy_with_the_by_product_in_the_gas_eV": {"r²SCAN+rVV10": -0.09, "rev-vdW-DF2": 0.03, "optB88-vdW": -0.21, "HSE06-D3(BJ)": -0.17, "spread": "0.24 eV"}, "desorption_barrier_of_the_by_product_eV": {"r²SCAN+rVV10": 0.32, "rev-vdW-DF2": 0.3, "optB88-vdW": 0.38, "HSE06-D3(BJ)": 0.34, "spread": "0.08 eV (25%)"}, "vibrations": "calculated and from the clean face and estimated", "log10_prefactor_per_second_at_400_C": 13.2, "notes_on_the_results": {"doubts": ["The search met a form of the layer that lies 0.30 eV below the one that it was given, and its energies count from that."]}}, "other_reactions": [{"equation": "O–[C₄H₁₂NSi]* + MoCl₅ → O–MoCl₄* + [C₄H₁₂NSi]Cl, where the inhibitor's group is in square brackets", "r²SCAN+rVV10": {"reaction_energy_with_the_by_product_in_the_gas_eV": 0.13}, "notes_on_the_results": {"doubts": ["The search met a form of the layer that lies 0.30 eV below the one that it was given, and its energies count from that."]}}], "notes_on_the_results": {"doubts": ["The search met a form of the layer that lies 0.30 eV below the one that it was given, and its energies count from that.", "The precursor binds less strongly here than on the full layer. That layer's pose was tried here too, less the missing molecule, and did worse than there."]}}}, "comparison": {"about": "These are calculated steps on ideal slabs, and no forecast of whether or where a film grows, even where the methods agree. A rule that we built on such steps called 22 of 50 published cases of selective deposition rightly (44%), where always saying “no selectivity” gets 25. What follows comes from the same states as the rates above. The precursor's uptake is how often an empty site gains it for at least a second. Where the bound molecule stays that long, every collision is assumed to count, less any that a calculated saddle before that state turns back. Otherwise it's the collisions times the chance of its likeliest reaction that leaves its central atom there. It has a range where a product can fall back or carry that atom off, or where the whole molecule, if it ignored its neighbours, would fill most sites but leaves within a second, as the further step that uses that state up takes a second or no time. Where r²SCAN+rVV10 has a by-product leave within that second, its calculated exit is the further step, and gives no range. By our own criterion the inhibitor stays where a lone molecule takes the layer's form within 100 s at 100 Pa, and then can't return to the gas within a second. A form that loses an H to a metal, or an acidic one to a bare metallic nitride's N or a metal's adsorbed O (whose hop to the metal is assumed), stays instead unless it's over 0.2 eV uphill in free energy, with that H adsorbed or gone as H₂ at 0.1 Pa, and always where we lack the H's energy. The layer is then taken to be complete, unless heat removes one of its molecules, or takes one over the top of a scission on a metal (other than a β hydrogen's), within a second, which may only thin it, and the precursor then has no rate. Nor has it where a form that wouldn't last crosses such a top, or loses one of two fragments other than H, sooner than it returns to the gas. Otherwise, where no form stays the surface is taken to be clean, though a few molecules may still break there, and where only another form does, whose layer wasn't calculated, the precursor has no rate. A layer is full by our own cut-off on what a further molecule gains, and a missing molecule's site is as it was before the inhibitor came. Further bonds, cross-links and reactions of a molecule's leftover ligands are left out, and only a few sorts of loss were searched. A form that has given off a by-product is assumed not to return, though on a hydroxylated oxide it might, by taking a neighbouring OH's proton.", "the_inhibitor's_fate": {"SiO₂": {"r²SCAN+rVV10": ["stays", "stays", "thins or decomposes"], "rev-vdW-DF2": ["stays", "stays", "thins or decomposes"], "optB88-vdW": ["stays", "stays", "thins or decomposes"], "HSE06-D3(BJ)": ["stays", "stays", "thins or decomposes"], "ωB97M-V": ["stays", "stays", "thins or decomposes"]}}, "log10_of_the_precursor's_uptake_on_oxidised Mo_over_that_on_SiO₂": {"without the inhibitor": {"r²SCAN+rVV10": ["-1.7 to 1.0", "-1.3 to 1.5", "-1.0 to 1.5"], "rev-vdW-DF2": ["-1.5 to 1.9", "-1.1 to 2.2", "-0.9 to 2.0"], "optB88-vdW": ["-1.3 to 0.0", "-1.6 to 0.4", "-1.4 to 0.7"], "HSE06-D3(BJ)": ["-4.1 to -1.7", "-3.3 to -1.5", "-2.7 to -1.2"], "spread": [3.6, 3.7, 3.2]}}, "at_400_C": {"the inhibitor": "By r²SCAN+rVV10, on oxidised Mo the inhibitor has no known fate, and on SiO₂ it stays. On SiO₂ heat removes a better-held molecule of the layer in very roughly 10^2 s (C₄H₁₂NOSi* + H* → C₄H₁₃NOSi, +2.5 eV), which may only thin it, as it's crowded. What that leaves can differ from the calculated gap. On SiO₂ one more molecule would still lower the free energy, by up to 0.5 eV, so a real layer may be denser, and may block better. On SiO₂ each of its molecules keeps a reactive group on its Si, whose further reactions are left out.", "without the inhibitor": "By r²SCAN+rVV10, on oxidised Mo the precursor is taken up by reacting (O–H* + MoCl₅ → O–MoCl₄* + HCl, with that O pulled off the face), at very roughly 10^1 s⁻¹, or at very roughly 10^4 s⁻¹ if the product of another path (MoCl₅ → MoCl₄* + Cl*), which can fall back, is used up at once. On oxidised Mo the top is no saddle, so the rate is rough. On SiO₂ the precursor is taken up by reacting (O–H* + MoCl₅ → O–MoCl₄* + HCl), at about 10^2 s⁻¹. On SiO₂ that reaction may have an easier way than the one that is given, so the rate may be too low. Its calculated uptake is left undecided between the two by r²SCAN+rVV10, rev-vdW-DF2 and optB88-vdW, but at least tenfold faster on SiO₂ by HSE06-D3(BJ). It's over 1 s⁻¹ on both by r²SCAN+rVV10, rev-vdW-DF2 and optB88-vdW."}}, "run_times": {"about": "Measured hours of all the calculations that this pair draws on, most of which other records share. A card is a GPU.", "programs": ["dft", "dft", "PET-MAD-S 1.6.0", "dft-python", "simple-dftd3 1.7"], "r²SCAN+rVV10": {"core_hours": 2488.51}, "rev-vdW-DF2": {"core_hours": 95.08}, "optB88-vdW": {"core_hours": 93.78}, "HSE06-D3(BJ)": {"core_hours": 350.07, "card_hours": 0.25}, "ωB97M-V": {"core_hours": 49.1, "card_hours": 0.1}, "searches, and other runs": {"core_hours": 669.56, "card_hours": 0.37}}}